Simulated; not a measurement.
{"series": "Ru(CO)2* → Ru(CO)* + CO*, on the clean faces of conductors", "what_changes": "the face", "about": "These values are gathered from the members' own records, and the series may have further members that aren't given here. A pair of members is compared in the methods that have both. The methods disagree on it if two put it in opposite orders, each by more than any stated margin, and it's otherwise too close to tell if one is within that margin. Signs are counted likewise. A percentage is null where the mean size is within the margin. Agreement between methods doesn't show that they're right.", "quantities": [{"quantity": "the reaction's energy, in eV", "methods_and_checks": ["Plane-wave PAW DFT. rev-vdW-DF2 made the structures and vibrations, from starts that learned potentials proposed, and r²SCAN+rVV10, optB88-vdW and RPBE are single points on those structures. optB88-vdW is close kin to rev-vdW-DF2, so their agreement shows little, and RPBE has no dispersion, so it binds large fragments too weakly. A star marks what is adsorbed. Each fragment is alone in its cell on a clean face, where a film that grows is crowded and rough. Energies are electronic, with no zero-point energy unless they say so. Against 9 binding energies of H, O and small molecules on Ru, Rh and Ir, derived from measurements, the mean absolute error was 0.33 eV (29% of the mean size) in rev-vdW-DF2, 0.49 (43%) in r²SCAN+rVV10, 0.33 (29%) in optB88-vdW and 0.29 (25%) in RPBE. In rev-vdW-DF2, all of them were too strong. RPBE's error is mostly that of NH₃ and two alkanes, which it binds too weakly or not at all. In rev-vdW-DF2, 7 differences between them of over 0.2 eV (0.61 on average) were 25% off, and 100% had the right sign. So rev-vdW-DF2 missed our pass mark (0.2 eV and 25%, with differences under 50% off and 85% right in sign). Trends between faces are barely tested. No measured case had a halogen, a precursor or a large ligand, or was on Mo or a compound. In all 26 whole reactions that were checked against tabulated enthalpies (of metal halides, carbonyls and RuO₄), all four methods put the way from the gaseous precursor to the film too far uphill, by a mean 1.6 to 1.9 eV a molecule (47% to 57% of the mean size). Their spread doesn't show this error, and how it's shared among the steps is unknown."], "members": [{"member": "CsCl-type RuSi(110)", "rev-vdW-DF2": 0.44, "r²SCAN+rVV10": 0.44, "optB88-vdW": 0.41, "RPBE": 0.29}, {"member": "Ru(0001)", "note": "Ru(CO)2* has a ligand that touches its Ru only by another atom than the usual C, which is 2.55 Å away.", "rev-vdW-DF2": 0.18, "r²SCAN+rVV10": 0.25, "optB88-vdW": 0.07, "RPBE": -0.23}, {"member": "Ru(10-11)", "rev-vdW-DF2": -0.04, "r²SCAN+rVV10": 0.04, "optB88-vdW": -0.06, "RPBE": -0.16}, {"member": "Ru(10-15)", "rev-vdW-DF2": -0.23, "r²SCAN+rVV10": -0.3, "optB88-vdW": -0.16, "RPBE": 0.05}, {"member": "RuAl(100)", "rev-vdW-DF2": 1.45, "r²SCAN+rVV10": 1.65, "optB88-vdW": 1.36, "RPBE": 1.35}, {"member": "RuAl(110)", "rev-vdW-DF2": 0.37, "r²SCAN+rVV10": 0.47, "optB88-vdW": 0.3, "RPBE": 0.12}], "agreement": {"margin": 0.05, "all methods but RPBE": {"on_each_member's_sign": {"agree": 5, "disagree": 0, "too_close_to_tell": 1}, "on_each_pair's_order": {"agree": 14, "disagree": 0, "too_close_to_tell": 1}}, "all methods": {"on_each_member's_sign": {"agree": 3, "disagree": 1, "too_close_to_tell": 2}, "on_each_pair's_order": {"agree": 11, "disagree": 3, "too_close_to_tell": 1}}, "r²SCAN+rVV10 against rev-vdW-DF2": {"on_each_member's_sign": {"agree": 5, "disagree": 0, "too_close_to_tell": 1}, "on_each_pair's_order": {"agree": 14, "disagree": 0, "too_close_to_tell": 1}, "mean_difference": 0.0633, "mean_absolute_difference_as_percent_of_the_mean_size": 19.2, "mean_absolute_difference_in_changes_between_members_as_percent_of_their_mean_size": 16.6}, "optB88-vdW against rev-vdW-DF2": {"on_each_member's_sign": {"agree": 5, "disagree": 0, "too_close_to_tell": 1}, "on_each_pair's_order": {"agree": 15, "disagree": 0}, "mean_difference": -0.0417, "mean_absolute_difference_as_percent_of_the_mean_size": 14.4, "mean_absolute_difference_in_changes_between_members_as_percent_of_their_mean_size": 11.5}, "RPBE against rev-vdW-DF2": {"on_each_member's_sign": {"agree": 3, "disagree": 1, "too_close_to_tell": 2}, "on_each_pair's_order": {"agree": 12, "disagree": 3}, "mean_difference": -0.125, "mean_absolute_difference_as_percent_of_the_mean_size": 48.3, "mean_absolute_difference_in_changes_between_members_as_percent_of_their_mean_size": 39.2}}}, {"quantity": "the barrier, as the rise from the reactants to the highest of them, the top and the products, in eV", "methods_and_checks": ["Plane-wave PAW DFT. rev-vdW-DF2 made the structures and vibrations, from starts that learned potentials proposed, and r²SCAN+rVV10, optB88-vdW and RPBE are single points on those structures. optB88-vdW is close kin to rev-vdW-DF2, so their agreement shows little, and RPBE has no dispersion, so it binds large fragments too weakly. A star marks what is adsorbed. Each fragment is alone in its cell on a clean face, where a film that grows is crowded and rough. Energies are electronic, with no zero-point energy unless they say so. Against 15 barriers of small molecules on Ru, Rh, Ir and NiAl, derived from measurements (three are those of functionals that match molecular beams, one of them RPBE), the mean absolute error was 0.41 eV (46% of the mean size) in rev-vdW-DF2, 0.50 (55%) in r²SCAN+rVV10, 0.35 (39%) in optB88-vdW and 0.16 (18%) in RPBE. On average rev-vdW-DF2 put the 7 from the gas 0.56 eV (77%) too low, the 5 splittings on the surface 0.29 eV (31%) too low and the 3 recombinations 0.28 eV (22%) too high. In rev-vdW-DF2, 29 differences between them of over 0.2 eV (0.87 on average) were 58% off, and 86% had the right sign. So rev-vdW-DF2 missed our pass mark (0.2 eV and 25%, with differences under 50% off and 85% right in sign). RPBE met it. Trends between faces are barely tested. No measured case had a halogen, a precursor or a large ligand, or was on Mo or a silicide. In all 26 whole reactions that were checked against tabulated enthalpies (of metal halides, carbonyls and RuO₄), all four methods put the way from the gaseous precursor to the film too far uphill, by a mean 1.6 to 1.9 eV a molecule (47% to 57% of the mean size). Their spread doesn't show this error, and how it's shared among the steps is unknown."], "members": [{"member": "CsCl-type RuSi(110)", "rev-vdW-DF2": 0.69, "r²SCAN+rVV10": 0.71, "optB88-vdW": 0.7, "RPBE": 0.77}, {"member": "Ru(0001)", "note": "Ru(CO)2* has a ligand that touches its Ru only by another atom than the usual C, which is 2.55 Å away.", "rev-vdW-DF2": 0.41, "r²SCAN+rVV10": 0.51, "optB88-vdW": 0.33, "RPBE": 0.13}, {"member": "Ru(10-11)", "rev-vdW-DF2": 0.39, "r²SCAN+rVV10": 0.43, "optB88-vdW": 0.31, "RPBE": 0.25}, {"member": "Ru(10-15)", "rev-vdW-DF2": 0.05, "r²SCAN+rVV10": 0.03, "optB88-vdW": 0.02, "RPBE": 0.05}, {"member": "RuAl(100)", "rev-vdW-DF2": 2.0, "r²SCAN+rVV10": 2.22, "optB88-vdW": 1.98, "RPBE": 2.21}, {"member": "RuAl(110)", "rev-vdW-DF2": 0.37, "r²SCAN+rVV10": 0.47, "optB88-vdW": 0.3, "RPBE": 0.19}], "agreement": {"margin": 0.05, "all methods but RPBE": {"on_each_member's_sign": {"agree": 5, "disagree": 0, "too_close_to_tell": 1}, "on_each_pair's_order": {"agree": 12, "disagree": 0, "too_close_to_tell": 3}}, "all methods": {"on_each_member's_sign": {"agree": 5, "disagree": 0, "too_close_to_tell": 1}, "on_each_pair's_order": {"agree": 12, "disagree": 1, "too_close_to_tell": 2}}, "r²SCAN+rVV10 against rev-vdW-DF2": {"on_each_member's_sign": {"agree": 5, "disagree": 0, "too_close_to_tell": 1}, "on_each_pair's_order": {"agree": 12, "disagree": 0, "too_close_to_tell": 3}, "mean_difference": 0.0767, "mean_absolute_difference_as_percent_of_the_mean_size": 12.8, "mean_absolute_difference_in_changes_between_members_as_percent_of_their_mean_size": 14.0}, "optB88-vdW against rev-vdW-DF2": {"on_each_member's_sign": {"agree": 5, "disagree": 0, "too_close_to_tell": 1}, "on_each_pair's_order": {"agree": 12, "disagree": 0, "too_close_to_tell": 3}, "mean_difference": -0.045, "mean_absolute_difference_as_percent_of_the_mean_size": 7.4, "mean_absolute_difference_in_changes_between_members_as_percent_of_their_mean_size": 6.2}, "RPBE against rev-vdW-DF2": {"on_each_member's_sign": {"agree": 5, "disagree": 0, "too_close_to_tell": 1}, "on_each_pair's_order": {"agree": 12, "disagree": 0, "too_close_to_tell": 3}, "mean_difference": -0.0517, "mean_absolute_difference_as_percent_of_the_mean_size": 22.8, "mean_absolute_difference_in_changes_between_members_as_percent_of_their_mean_size": 31.4}}}]}